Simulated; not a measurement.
{"formula": "H2SO4", "space_group": "C2/c", "property": "relaxed structure and formation energy", "method": {"name": "r²SCAN+rVV10", "program": "dft", "known_error": "On molecular and organic crystals with hydrogen in our tests, none with a Hubbard U, it put 14 formation energies 0.1 eV per atom below their measured enthalpies, and made volumes 5% too small, on average. Its competing phases and elements may have used any of our builds. Put on one zero, their energies agreed within 0.13 meV per atom in nine of ten, but about one magnetic run in fifty ended in another state."}, "notes": ["The hull is built from a list of measured and predicted phases of these elements, in the same method. Most of those were relaxed by a learned potential and then loosely by DFT, which in a few left the potential's cell as it was.", "The formation energy leaves out zero-point energy, which matters with so much hydrogen.", "The cohesive energy is relative to free atoms, and not to free molecules.", "A label such as O1 counts that element's sites, in the structure's order.", "In a crystal of molecules, the gap in r²SCAN+rVV10 was typically 35 to 45% narrower than by G₀W₀ in our tests."], "values": {"formation_energy_eV_per_atom": -1.23, "energy_above_hull_meV_per_atom": 0, "cohesive_energy_eV_per_atom": 3.97, "band_gap_eV": 7.03, "gap_is_direct": false, "least_direct_gap_eV": 7.32, "density_g_per_cm3": 2.24, "volume_Å3_per_atom": 10.37, "magnetic_order": "none", "dimensions_of_bonding": 0, "is_polar": false, "nearest_neighbours_Å": {"H–O": 1.0, "S–O": 1.43}, "neighbours": {"H": "1 O at 1.00 Å, facing 1 O at 1.64 Å (O–H···O 167°)", "S": "4 O (2 at 1.43 and 2 at 1.55 Å)", "O1": "1 H at 1.00 Å and 1 S at 1.55 Å", "O2": "1 S at 1.43 Å"}, "lowest_mixture_of_other_formulas": [{"formula": "(H3O)HSO4", "space_group": "P2_1/c", "share_of_atoms": 0.714, "formation_energy_eV_per_atom": -1.214, "structure_is_from": "the Materials Project"}, {"formula": "SO3", "space_group": "P2_1/c", "share_of_atoms": 0.286, "formation_energy_eV_per_atom": -1.164, "structure_is_from": "the Materials Project"}], "energy_above_that_mixture_meV_per_atom": -31}, "measured": ["Measured at 113 K: a = 8.181 Å, b = 4.696 Å, c = 8.563 Å and β = 111.39° (Kemnitz et al., Acta Crystallographica C, 1996; COD 2005680). The relaxed volume is 5.2% smaller. In the measured cell, the relaxed fractional coordinates put every atom but H within 0.09 Å of its measured place, and every H within 0.32 Å. A measured place of H is often rough, above all where it was found with X-rays, which hardly see H and put it too near the atom that it is bonded to.", "Measured on H2SO4 (phase not stated): formation enthalpy -193.1 kcal/mol, or -1.196 eV/atom (from rhombic sulfur and gaseous elements).", "Measured on H2SO4 (phase not stated): formation enthalpy -193.1 kcal/mol (from rhombic sulfur and gaseous elements).", "Measured: volume 11.15 Å³/atom (diffraction)."], "structure": {"cell": {"a": 8.151, "b": 4.539, "c": 8.456, "beta": 111.91}, "sites": [["H", "8f", 0.1262, 0.1499, 0.132], ["S", "4e", 0, 0.4355, 0.25], ["O", "8f", 0.0049, 0.2284, 0.1066], ["O", "8f", 0.1611, 0.401, 0.8209]], "relaxed_in": "r²SCAN+rVV10", "before_relaxation": {"source": "a measured one from the Crystallography Open Database", "space_group": "C2/c", "cell": {"a": 8.181, "b": 4.696, "c": 8.563, "beta": 111.39}, "sites": [["H", "8f", 0.0883, 0.1725, 0.1281], ["S", "4e", 0, 0.4255, 0.25], ["O", "8f", 0.0092, 0.2267, 0.1108], ["O", "8f", 0.1593, 0.4178, 0.8221]]}}, "notes_on_the_results": {"notes": ["DFT reaches this structure both by itself and after a learned potential has taken the relaxation's first steps. No distortion of lower symmetry was looked for, except any that an order of spins or orbitals brings, so the crystal may be unstable against one.", "Its volume ends 5% smaller than in the measured structure from which it began. The calculation leaves out thermal and zero-point expansion.", "The strongest bonds, judged by their lengths, form separate H₂SO₄ groups, and the shortest contact between those is H–O at 1.64 Å. Between atoms other than H it is O–O at 2.63 Å.", "The formation energy is relative to H₂ molecules, orthorhombic S₈ and O₂ molecules.", "Another structure of this formula, one from the Materials Project in space group P2_1/c, lies 3 meV per atom below the crystal, which counts as a tie, and its volume is about 5% smaller.", "The relaxed crystal is itself among the listed phases, one from the Materials Project, and the Materials Project or the COD lists a sample in its space group.", "No moments survive from a start with parallel spins.", "The band gap is indirect, from the zone-boundary point k = (1, 0, 0) to Γ. The least direct gap lies at Γ. Here k is in the reciprocal axes of the conventional cell."]}, "run_times": {"relaxation_and_ground_state": ["r²SCAN+rVV10 single point, 2 runs (14 atoms, 64 k-points, spin-polarised): 6 to 15 s each on 4 vCPUs.", "r²SCAN+rVV10 relaxation, 4 runs (14 atoms): from 14 s (50 k-points, 6 steps) to 35 s (256 k-points, 2 steps) on 4 vCPUs, summing to 81 s.", "r²SCAN+rVV10 single point with band energies, 3 runs (14 atoms, 64 k-points): from 5 s (bands at 18 k-points) to 12 s (bands at 149 k-points) on 4 vCPUs, summing to 22 s.", "Together these used 8.3 vCPU-minutes."]}}